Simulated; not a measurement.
{"material": "amorphous SiO₂/largely crystalline HfO₂ with an oxide layer of 50% Eu and 50% Zr", "family": "dipole layers between amorphous silica and largely crystalline hafnia", "design": {"dopant": "Zr", "codopant": "Eu", "share": 50}, "added_cations_1e14_per_cm2": {"Eu": 3.63, "Zr": 3.63}, "method": "Learned potentials made this structure. NEP89 quenched the two films, and PET-MAD relaxed them, and then, with every mass set to 25 u, melted the middle of the stack at 5000 K, held it at 3200 K for 4.5 ps, cooled it to 1400 K in 9 ps and then to 100 K, and relaxed it. r²SCAN in VASP at 420 eV (PAW, Γ point, dipole correction) then relaxed it for up to 12 steps, towards 0.12 eV/Å. Atoms tagged 0 stayed where the potentials put them, and those tagged 2 moved as one body. A threshold shift is the vacuum step of a blank, which is the same stack with a layer of HfO₂, less this stack's. The learned potential is poor for open 4f shells, so it melted Y in place of Eu, and only the DFT relaxation tells the two apart. There Eu is trivalent, with its 4f electrons held in the core, so their levels are left out of the gap. Our DFT code has no PAW file of Eu, Gd or Yb with 4f in the core, so VASP calculated these cells. The undoped ones are our DFT code's.", "check_against_measurements": "This method missed its check: for six elements, differences between mean shifts were 0.32 V off, where 0.25 was allowed and predicting no change gives 0.44. That supports a large change's direction, and not its size. The other quantities are unchecked. No measured shift was compared for Eu. No measured shift was compared for Zr.", "limits": "There is no silicon channel, gate metal or fixed charge, and the layer was put at the interface by hand. The potentials have no explicit long-range electrostatics. PET-MAD's energies favour large dipoles more than r²SCAN's do, so it probably exaggerates differences between layers. The slab's free faces can set its gap. The melt's height is fixed by an assumed volume for each oxide, which the added thickness mostly repeats.", "note": "This is one small glass. Its step scatters from glass to glass by 0.6 to 1.2 V, depending on the layer, so only the mean of many is a prediction. A state's shares are of its weight inside VASP's PAW spheres, and another division would give other shares.", "zero_of_the_shifts": "The blank only adds HfO₂ to HfO₂, which should shift nothing, yet its vacuum step lies 0.26 ± 0.05 V from that of the stack with no layer, for an unknown cause. So the zero of these shifts is unsure by about that much, and those from the blank were mostly more negative than the measured ones.", "threshold_shift_of_all_cells_V": {"mean": -0.274, "standard_error": 0.07, "cells": 127, "mean_from_the_stack_with_no_layer": -0.013}, "r2SCAN": {"vacuum_step_hafnia_less_silica_eV": -0.378, "slab_gap_eV": 4.285, "highest_filled_state_shares": {"Si": 0.0, "O": 0.94, "Hf": 0.05, "Eu": 0.0, "Zr": 0.0}, "lowest_empty_state_shares": {"Si": 0.03, "O": 0.16, "Hf": 0.12, "Eu": 0.05, "Zr": 0.64}, "threshold_shift_V": -0.994, "largest_force_left_eV_per_angstrom": 0.075, "dopants": {"Eu": {"effective_coordination_number": 4.55, "oxygen_bond_angstrom": 2.24, "share_of_its_oxygens_on_Si": 0.53, "share_of_its_oxygens_on_Hf": 0.33}, "Zr": {"effective_coordination_number": 5.11, "oxygen_bond_angstrom": 2.069, "share_of_its_oxygens_on_Si": 0.37, "share_of_its_oxygens_on_Hf": 0.58}}, "Si_O_Si_bridges": 40, "oxygens_on_one_Si": 16, "O_O_bonds": 0}, "structure_from_the_learned_potentials": {"cell_angstrom": [10.5, 10.5, 29.0], "elements": "Si Si Si O Si O Si O O O O Si Si Si Si O O Si O Si Si O O Si O Si O O Si O O Si O Si O Si Si O Si Si Si O O O O O O O O Si O O O O Si O O O O O O O O O O O O O O O O O O Hf Hf O O O O O O O O O Hf O O O O O O O O Hf O O O Hf O Hf O O Hf O Hf Hf Hf O O O Hf O O Hf Hf O O Hf O O Hf Hf O O O Hf Hf O O Hf Hf O Hf O O O O Hf Hf O O Hf O O O Eu O O Zr O Zr Eu O Zr O Eu O O O Eu O O O Zr O O", "tags": "1011110001110111010111011010011010000100011100000101010010010000010101112111121121112221222121112212112211222222221122221121211112112121121212211111111111111111111111", "positions_angstrom": [[4.322, 7.009, 10.548], [4.583, 10.281, 6.091], [9.408, 1.276, 13.272], [1.732, 9.564, 11.462], [0.166, 9.387, 11.581], [9.956, 6.574, 14.393], [7.96, 3.932, 8.476], [3.571, 0.845, 5.333], [2.392, 4.998, 7.595], [3.204, 2.312, 15.317], [5.675, 6.805, 9.651], [2.938, 7.663, 15.945], [2.43, 1.911, 5.85], [5.354, 0.59, 12.422], [4.749, 2.965, 10.444], [3.098, 0.584, 9.812], [4.439, 0.126, 7.694], [4.761, 2.469, 15.011], [9.932, 1.533, 7.349], [0.793, 7.269, 13.788], [9.141, 2.489, 10.707], [4.392, 6.423, 12.064], [4.771, 2.489, 8.871], [3.181, 9.935, 10.951], [7.805, 4.801, 13.052], [3.667, 1.329, 8.495], [3.09, 6.236, 9.761], [2.744, 3.464, 5.422], [8.448, 7.494, 6.648], [9.961, 0.184, 12.203], [3.84, 0.074, 12.281], [3.612, 7.319, 6.378], [10.418, 8.213, 12.692], [7.721, 10.218, 5.909], [0.664, 5.128, 5.729], [2.115, 6.365, 8.426], [6.062, 6.389, 8.116], [0.119, 2.977, 10.935], [2.249, 4.91, 5.97], [8.604, 1.15, 8.203], [9.87, 1.815, 5.745], [5.457, 1.518, 13.789], [10.169, 8.889, 10.131], [8.882, 6.683, 10.484], [9.361, 3.34, 5.408], [0.924, 1.578, 5.28], [7.606, 2.42, 8.018], [9.434, 7.773, 7.925], [8.337, 8.736, 5.607], [9.846, 7.419, 9.457], [4.711, 6.505, 7.256], [5.712, 4.146, 11.013], [7.852, 10.403, 7.522], [8.384, 2.153, 12.201], [9.651, 4.77, 6.151], [9.295, 4.494, 7.724], [0.696, 6.457, 9.228], [6.132, 10.405, 5.564], [3.072, 6.178, 5.322], [1.742, 6.336, 12.847], [4.128, 8.732, 5.792], [7.008, 7.414, 7.341], [8.808, 6.131, 5.817], [6.715, 4.896, 8.106], [2.352, 7.602, 7.387], [0.028, 2.278, 13.806], [8.712, 0.802, 5.166], [3.984, 8.609, 10.497], [2.51, 1.845, 7.477], [8.973, 1.147, 9.778], [7.268, 7.484, 14.316], [8.268, 3.72, 10.071], [8.719, 1.74, 23.761], [3.315, 7.034, 19.655], [8.381, 0.128, 19.732], [4.617, 8.729, 20.11], [4.249, 8.618, 15.885], [8.689, 3.49, 21.806], [7.337, 6.686, 17.925], [9.877, 3.395, 18.307], [1.034, 8.726, 23.834], [4.932, 10.476, 18.223], [9.851, 5.242, 20.099], [2.12, 5.378, 19.425], [4.843, 5.228, 22.291], [8.722, 8.732, 23.77], [8.686, 10.479, 21.814], [2.221, 7.562, 17.423], [5.963, 3.481, 21.994], [3.473, 1.732, 23.773], [8.692, 6.99, 21.805], [7.136, 9.064, 16.528], [0.719, 6.984, 22.005], [3.226, 3.467, 19.645], [4.584, 1.764, 20.04], [4.65, 3.632, 18.245], [3.475, 8.723, 23.761], [7.433, 6.981, 23.387], [9.822, 1.738, 20.196], [10.099, 5.236, 22.292], [8.538, 0.634, 14.468], [0.726, 4.643, 16.134], [7.428, 3.486, 23.387], [3.44, 6.961, 21.813], [8.621, 6.918, 19.648], [3.346, 10.478, 19.646], [10.099, 8.731, 22.304], [3.434, 10.485, 21.816], [3.434, 3.472, 21.807], [3.473, 5.219, 23.767], [10.1, 1.733, 22.299], [1.032, 1.734, 23.829], [1.03, 5.234, 23.825], [7.43, 10.483, 23.395], [5.885, 8.678, 18.144], [2.226, 3.966, 13.496], [0.711, 3.483, 22.008], [2.184, 10.479, 23.404], [6.284, 8.729, 23.818], [0.712, 10.481, 22.021], [8.457, 3.499, 19.738], [5.949, 5.228, 18.648], [6.278, 5.232, 23.816], [6.347, 9.885, 12.616], [8.72, 5.24, 23.758], [0.599, 4.957, 18.114], [5.917, 1.915, 18.285], [7.649, 0.779, 17.801], [7.151, 3.637, 18.166], [2.182, 6.975, 23.398], [3.567, 5.395, 13.642], [2.082, 8.628, 19.853], [4.842, 1.733, 22.296], [9.867, 8.598, 20.098], [6.28, 1.738, 23.82], [9.923, 10.49, 18.414], [10.042, 6.832, 18.052], [4.851, 8.727, 22.294], [0.703, 1.684, 18.566], [5.958, 10.482, 22.01], [7.239, 1.788, 20.008], [2.183, 3.479, 23.395], [5.965, 6.978, 21.996], [4.563, 5.26, 20.202], [1.929, 10.486, 18.15], [6.017, 9.123, 14.677], [1.751, 8.065, 14.835], [2.112, 1.705, 20.029], [0.662, 8.782, 18.36], [1.92, 3.258, 18.035], [9.051, 0.259, 16.436], [8.621, 7.303, 16.132], [5.696, 2.122, 16.238], [6.608, 3.465, 12.644], [0.173, 1.562, 16.435], [8.432, 6.786, 12.664], [7.309, 5.299, 20.11], [9.956, 8.987, 16.415], [3.264, 3.3, 10.888], [1.564, 4.398, 11.416], [3.444, 6.197, 15.385], [5.592, 1.728, 11.261], [5.073, 3.917, 14.125], [1.273, 2.967, 15.26], [7.361, 8.834, 19.492], [4.782, 6.942, 18.214]]}, "structure_after_r2SCAN": {"cell_angstrom": [10.5, 10.5, 29.0], "elements": "Si Si Si O Si O Si O O O O Si Si Si Si O O Si O Si Si O O Si O Si O O Si O O Si O Si O Si Si O Si Si Si O O O O O O O O Si O O O O Si O O O O O O O O O O O O O O O O O O Hf Hf O O O O O O O O O Hf O O O O O O O O Hf O O O Hf O Hf O O Hf O Hf Hf Hf O O O Hf O O Hf Hf O O Hf O O Hf Hf O O O Hf Hf O O Hf Hf O Hf O O O O Hf Hf O O Hf O O O Eu O O Zr O Zr Eu O Zr O Eu O O O Eu O O O Zr O O", "tags": "1011110001110111010111011010011010000100011100000101010010010000010101112111121121112221222121112212112211222222221122221121211112112121121212211111111111111111111111", "positions_angstrom": [[4.373, 7.056, 10.495], [4.583, 10.281, 6.091], [9.605, 1.356, 13.212], [1.871, 9.552, 11.483], [0.302, 9.426, 11.543], [10.168, 6.528, 14.244], [7.96, 3.932, 8.476], [3.571, 0.845, 5.333], [2.392, 4.998, 7.595], [3.476, 2.342, 15.233], [5.725, 6.828, 9.629], [3.24, 7.795, 15.714], [2.43, 1.911, 5.85], [5.558, 0.614, 12.29], [4.814, 3.004, 10.416], [3.086, 0.596, 9.797], [4.439, 0.126, 7.694], [5.021, 2.507, 14.904], [9.932, 1.533, 7.349], [0.986, 7.277, 13.664], [9.202, 2.467, 10.648], [4.548, 6.506, 12.0], [4.771, 2.489, 8.871], [3.285, 9.956, 10.923], [7.916, 4.875, 12.968], [3.667, 1.329, 8.495], [3.126, 6.265, 9.739], [2.744, 3.464, 5.422], [8.448, 7.494, 6.648], [10.132, 0.256, 12.13], [4.04, 0.101, 12.188], [3.612, 7.319, 6.378], [10.555, 8.26, 12.652], [7.721, 10.218, 5.909], [0.664, 5.128, 5.729], [2.115, 6.365, 8.426], [6.062, 6.389, 8.116], [0.191, 2.941, 10.746], [2.249, 4.91, 5.97], [8.604, 1.15, 8.203], [9.87, 1.815, 5.745], [5.677, 1.515, 13.688], [10.284, 8.899, 10.106], [8.878, 6.709, 10.406], [9.361, 3.34, 5.408], [0.924, 1.578, 5.28], [7.606, 2.42, 8.018], [9.434, 7.773, 7.925], [8.337, 8.736, 5.607], [9.883, 7.445, 9.439], [4.711, 6.505, 7.256], [5.756, 4.219, 10.937], [7.852, 10.403, 7.522], [8.529, 2.193, 12.175], [9.651, 4.77, 6.151], [9.295, 4.494, 7.724], [0.708, 6.453, 9.221], [6.132, 10.405, 5.564], [3.072, 6.178, 5.322], [1.936, 6.369, 12.711], [4.128, 8.732, 5.792], [7.008, 7.414, 7.341], [8.808, 6.131, 5.817], [6.715, 4.896, 8.106], [2.352, 7.602, 7.387], [0.218, 2.393, 13.687], [8.712, 0.802, 5.166], [4.055, 8.647, 10.387], [2.51, 1.845, 7.477], [8.952, 1.11, 9.773], [7.5, 7.741, 14.326], [8.272, 3.695, 10.073], [9.273, 1.879, 23.578], [3.827, 7.163, 19.509], [8.86, 0.353, 19.612], [5.179, 8.854, 19.966], [4.458, 8.83, 15.528], [9.243, 3.63, 21.624], [7.779, 6.903, 17.892], [10.356, 3.55, 18.15], [1.588, 8.865, 23.652], [5.438, 10.59, 18.092], [10.389, 5.375, 19.943], [2.646, 5.528, 19.266], [5.397, 5.368, 22.108], [9.276, 8.872, 23.588], [9.24, 10.619, 21.632], [2.622, 7.679, 17.229], [6.517, 3.621, 21.812], [4.027, 1.872, 23.59], [9.246, 7.13, 21.623], [7.616, 9.27, 16.54], [1.273, 7.124, 21.823], [3.719, 3.609, 19.483], [5.092, 1.921, 19.854], [5.122, 3.794, 18.076], [4.028, 8.863, 23.578], [7.987, 7.121, 23.204], [10.329, 1.892, 20.029], [10.653, 5.376, 22.11], [8.769, 0.682, 14.415], [1.156, 4.776, 16.008], [7.981, 3.625, 23.204], [3.994, 7.101, 21.63], [9.164, 7.056, 19.525], [3.835, 10.619, 19.469], [10.653, 8.871, 22.121], [3.987, 10.624, 21.634], [3.988, 3.612, 21.624], [4.026, 5.359, 23.584], [10.653, 1.873, 22.116], [1.586, 1.874, 23.647], [1.583, 5.373, 23.642], [7.984, 10.623, 23.212], [6.434, 8.794, 18.185], [2.436, 4.022, 13.431], [1.265, 3.623, 21.826], [2.738, 10.619, 23.222], [6.837, 8.869, 23.636], [1.266, 10.62, 21.838], [8.952, 3.658, 19.574], [6.443, 5.374, 18.513], [6.832, 5.372, 23.634], [6.598, 9.949, 12.445], [9.273, 5.38, 23.575], [1.091, 5.106, 17.983], [6.378, 2.075, 18.139], [8.119, 0.997, 17.701], [7.615, 3.786, 18.005], [2.736, 7.115, 23.215], [3.782, 5.449, 13.522], [2.66, 8.784, 19.652], [5.396, 1.873, 22.114], [10.47, 8.664, 19.942], [6.834, 1.878, 23.637], [10.38, 10.616, 18.295], [10.5, 6.94, 17.908], [5.404, 8.867, 22.112], [1.186, 1.817, 18.414], [6.512, 10.622, 21.828], [7.719, 1.979, 19.887], [2.737, 3.619, 23.213], [6.519, 7.117, 21.814], [5.091, 5.399, 20.037], [2.394, 10.636, 17.994], [6.372, 9.543, 14.71], [1.957, 8.084, 14.68], [2.628, 1.83, 19.854], [1.148, 8.914, 18.198], [2.378, 3.407, 17.92], [9.463, 0.35, 16.354], [9.001, 7.43, 16.037], [6.028, 2.172, 16.089], [6.763, 3.52, 12.506], [0.563, 1.674, 16.318], [8.496, 6.919, 12.612], [7.842, 5.423, 19.944], [10.416, 9.109, 16.295], [3.336, 3.292, 10.896], [1.598, 4.406, 11.38], [3.776, 6.316, 15.21], [5.735, 1.793, 11.167], [5.266, 3.942, 14.002], [1.565, 3.068, 15.133], [7.94, 9.009, 19.453], [5.261, 7.099, 18.054]]}, "run_times": ["melt and quench of 2 cells with the learned potential PET-MAD, 64 runs (166 atoms): 3,130 to 5,239 s each on 4 vCPUs (AMD EPYC, Intel Xeon).", "r²SCAN relaxation in VASP, 128 runs (166 atoms): 823 to 12,157 s each on 16 vCPUs (AMD EPYC, Intel Xeon).", "HSE06 single point in VASP, 4 runs (166 atoms): 1,653 to 2,322 s each on 16 vCPUs (AMD EPYC, Intel Xeon)."]}